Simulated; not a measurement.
{"formula": "Bi(SeO3)Cl", "space_group": "P2_12_12_1", "property": "dielectric response", "method": {"name": "r²SCAN perturbation theory, at 0 K", "program": "dft", "known_error": "In our tests of r²SCAN on salts of Pb or Bi, without spin–orbit coupling, the static permittivity was typically 17% from the measured one and up to 68% (12 crystals), and no electronic permittivity under 10 was compared with a measurement."}, "notes": ["The indices and the reflectance, at normal incidence, hold well below the gap and above the vibrations, and the polarisability is by Clausius and Mossotti's relation. A single permittivity is a mean over directions, and the single index and the reflectance follow from the mean electronic permittivity. The principal indices are listed lowest first, and the birefringence is their spread.", "Tensors have x along a and y in the plane of a and b, and a Born tensor is that of the atom at its site's listed position, with a row for each direction of the field. An element's sites are numbered in the structure's order.", "The listed frequencies are harmonic, at Γ and transverse, with each degenerate set given once. Stability away from Γ wasn't calculated.", "The static permittivity is for a cell that keeps its shape, so it leaves out any part from a piezoelectric strain.", "The remaining notes are on the crystal's structure and ground state.", "With spin–orbit coupling a gap in r²SCAN is usually too narrow, so it needn't be nearer the real one than the gap without."], "structure": {"cell": {"a": 6.537, "b": 7.998, "c": 8.651}, "sites": [["Bi", "4a", 0.0347, 0.1947, 0.3274], ["Se", "4a", 0.1546, 0.0935, 0.9494], ["Cl", "4a", 0.2477, 0.5175, 0.8553], ["O", "4a", 0.1174, 0.8887, 0.3531], ["O", "4a", 0.1693, 0.8789, 0.9653], ["O", "4a", 0.2346, 0.1549, 0.1286]], "relaxed_in": "r²SCAN", "starting_structure": "a calculated one from the Materials Project"}, "values": {"static_permittivity": 20.5, "electronic_permittivity": 4.08, "ionic_permittivity": 16.5, "refractive_index": 2.02, "principal_refractive_indices": [1.921, 2.025, 2.11], "birefringence": 0.19, "reflectance_below_the_gap": 0.114, "electronic_polarisability_Å3_per_formula_unit": 13.7, "static_permittivity_tensor": [[10.5, 0, 0], [0, 35.4, 0], [0, 0, 15.7]], "electronic_permittivity_tensor": [[3.69, 0, 0], [0, 4.45, 0], [0, 0, 4.1]], "born_charges_e": [{"site": "Bi", "mean": 4.77, "tensor": [[3.94, -0.95, -0.1], [-0.74, 5.54, 0.3], [0.3, -0.29, 4.82]]}, {"site": "Se", "mean": 2.91, "tensor": [[2.29, -0.2, -1.07], [0.49, 3.03, 0.52], [-0.58, 0.73, 3.42]]}, {"site": "Cl", "mean": -1.52, "tensor": [[-1.29, 0.02, 0.28], [-0.14, -2.2, -0.37], [0.32, -0.13, -1.08]]}, {"site": "O1", "mean": -2.19, "tensor": [[-2.14, -0.19, -1.02], [-0.43, -2.46, -0.62], [-1.69, -0.18, -1.98]]}, {"site": "O2", "mean": -2.05, "tensor": [[-1.78, 0, 0.9], [0.43, -2.79, 0.29], [1.28, -0.21, -1.59]]}, {"site": "O3", "mean": -1.91, "tensor": [[-1.02, 0.35, 1.24], [-0.06, -1.12, -1.18], [0.1, -0.58, -3.6]]}], "infrared_active_frequencies_cm-1": [58, 60, 66, 77, 81, 84, 88, 96, 98, 100, 106, 111, 122, 124, 126, 126, 149, 149, 152, 155, 158, 160, 180, 191, 201, 206, 216, 231, 231, 249, 250, 274, 278, 346, 348, 354, 450, 456, 461, 477, 478, 482, 646, 658, 673, 705, 714, 735, 796, 800, 805], "permittivity_that_each_adds": [0.34, 2.76, 2.04, 1.62, 0.35, 0.11, 0.01, 0.18, 1.39, 0.77, 0.71, 0.17, 1.64, 0.08, 0.32, 0.41, 0.0, 0.01, 0.3, 0.0, 0.17, 0.42, 0.06, 0.05, 0.08, 0.06, 0.09, 0.54, 0.23, 0.02, 0.02, 0.08, 0.07, 0.03, 0.15, 0.08, 0.03, 0.01, 0.03, 0.14, 0.21, 0.09, 0.23, 0.01, 0.07, 0.26, 0.02, 0.0, 0.01, 0.0, 0.01], "other_optical_frequencies_cm-1": [40, 41, 56, 89, 95, 109, 129, 141, 162, 194, 252, 272, 361, 436, 458, 643, 674, 803], "highest_polar_longitudinal_frequency_cm-1": 809}, "ground_state": {"method": "r²SCAN", "program": "dft", "energy_above_hull_meV_per_atom": 0, "magnetic_order": "none"}, "notes_on_the_results": {"notes": ["Of the 16.5 that the ions add to the mean permittivity, 2.76 comes from the vibration at 60 cm⁻¹ (kinetic energy 73% Bi and 12% Se), 2.04 from that at 66 cm⁻¹ (81% Bi) and 1.64 from that at 122 cm⁻¹ (34% Se, 30% Cl, 23% O and 13% Bi). The lowest vibration that adds 0.1 or more is at 58 cm⁻¹ (55% Bi, 16% Se, 15% O and 13% Cl), and adds 0.34. The polar vibrations' mean frequency, weighted by what each adds and taken over inverse squares, is 86 cm⁻¹.", "The lowest optical vibration's kinetic energy is 46% Bi, 32% Se and 20% O, and the highest one's 91% O.", "The remaining notes are on the crystal's structure and ground state.", "Without spin–orbit coupling, a wide gap in r²SCAN of an oxide of Bi is typically within about 10% of the measured edge of absorption."]}, "run_times": {"this_property": ["r²SCAN DFPT Γ-point phonons, permittivity and Born charges with their ground state (24 atoms, 24 k-points, further k-points of its own for the field's response): 71 s on 16 vCPUs (AMD EPYC)."]}}